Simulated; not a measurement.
{"formula": "Na3U2VS6", "space_group": "C2/m", "property": "a calculation that gave no result", "of": {"calculation": "an absorption spectrum", "settings": {"gap": "HSE06", "wavelength": 589, "thickness": 500}}, "method": {"name": "an absorption spectrum, for the crystal as relaxed in r²SCAN", "program": "dft"}, "notes": ["The remaining notes are on the crystal's structure and ground state.", "A partly filled 5f shell has several states in r²SCAN, and a calculation can end in one that is up to 0.1 eV per atom above the lowest, with another gap and another ranking of the magnetic orders.", "The ground state's moments on uranium are the spins alone, without the orbital moments that spin–orbit coupling brings. The real moments on uranium, and their order, may be quite different, or they may vanish.", "r²SCAN can choose the wrong magnetic order, or give one to a crystal that really has none."], "caution": "The crystal's structure or ground state is in some doubt; see the notes after the results.", "structure": {"cell": {"a": 6.754, "b": 11.805, "c": 7.012, "beta": 108.72}, "sites": [["Na", "2a", 0, 0, 0], ["Na", "4g", 0, 0.3335, 0], ["U", "4h", 0, 0.1663, 0.5], ["V", "2d", 0, 0.5, 0.5], ["S", "4i", 0.259, 0, 0.7249], ["S", "8j", 0.2349, 0.3413, 0.7257]], "relaxed_in": "r²SCAN", "starting_structure": "a calculated one from the Alexandria database"}, "ground_state": {"method": "r²SCAN", "program": "dft", "energy_above_hull_meV_per_atom": 19, "magnetic_order": "antiferromagnetic"}, "notes_on_the_results": {"notes": ["It was stopped before it finished.", "The remaining notes are on the crystal's structure and ground state.", "In its magnetic order, a distortion strains the crystal by up to 0.7% and shifts atoms by up to 0.02 Å, which is averaged out in the structure that is given.", "The ground state's band edges weren't searched for again with spin–orbit coupling, so its gap with that may be too wide.", "Without a U, the gap in r²SCAN of a compound with moments on an open d shell can be several times too narrow."]}, "run_times": {"this_calculation": ["r²SCAN single point with independent-particle optics, with its SCF unconverged, 4 runs (48 atoms, 128 k-points, spin-polarised): from 16 min (1 k-point for the optics, 174 empty bands) to 45 min (313 empty bands) on 32 vCPUs, summing to 1.9 h.", "r²SCAN single point with independent-particle optics, out of memory (48 atoms, 128 k-points, 313 empty bands, spin-polarised): 4 s on 32 vCPUs (AMD EPYC).", "Together these used 62 vCPU-hours."]}}